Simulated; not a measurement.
{"formula": "Y6C2Te3S", "space_group": "C2/m", "property": "plasma frequency and Fermi velocity", "method": {"name": "r²SCAN", "program": "The DFT code and BoltzTraP2 26.3.1", "known_error": "In our tests on 28 metals, its plasma frequencies missed the measured ones by 13% in the median and were mostly too high, most of all in the magnets Fe and FeSn, at 1.7 and 2.6 times the measured."}, "notes": ["BoltzTraP2 interpolated the bands from 227 irreducible k-points. The sums over the Fermi surface are at 300 K, without spin–orbit coupling. The plasma frequency is Drude's, unscreened. All electrons are taken to have one mean free path λ, which isn't calculated. Correlations that make electrons heavier are left out."], "values": {"plasma_frequency_eV": 3.08, "rms_fermi_velocity_1e5_m_per_s": 5.0, "resistivity_times_mean_free_path_1e-16_ohm_m2": 26.7, "lowest_plasma_frequency_eV": 1.72, "highest_plasma_frequency_eV": 3.6, "resistivity_times_mean_free_path_along_best_axis_1e-16_ohm_m2": 20.1, "resistivity_times_mean_free_path_along_worst_axis_1e-16_ohm_m2": 79.7}, "structure": {"cell": {"a": 6.808, "b": 11.785, "c": 7.323, "beta": 108.07}, "sites": [["Y", "4i", 0.2063, 0, 0.1925], ["Y", "8j", 0.2446, 0.3208, 0.1962], ["C", "4g", 0, 0.1675, 0], ["Te", "2c", 0, 0, 0.5], ["Te", "4h", 0, 0.3399, 0.5], ["S", "2b", 0, 0.5, 0]], "relaxed_in": "r²SCAN", "starting_structure": "a calculated one from the Alexandria database"}, "ground_state": {"method": "r²SCAN", "program": "dft", "energy_above_hull_meV_per_atom": 2, "magnetic_order": "none"}, "notes_on_the_results": {"notes": ["The plasma frequency is 3.60 eV along b, 3.54 along a and 1.72 normal to the ab plane, with a root mean square of 3.08. On their own k-mesh, these sums have 0.34 states per eV and atom at the Fermi level.", "The resistivity times λ is 20.1 × 10⁻¹⁶ Ω m² along a, 20.1 along b and 79.7 normal to the ab plane, with a harmonic mean of 26.7."]}, "run_times": {"this_property": ["r²SCAN single point with band energies, 3 runs (12 atoms, 180 k-points): from 14 s (bands at 84 k-points) to 24 s (bands at 320 k-points) on 16 vCPUs (AMD EPYC), summing to 53 s.", "BoltzTraP2, band interpolation and Boltzmann transport, 2 runs (12 atoms, 3 bands): 3 s (84 irreducible k-points) and 3 s (227 irreducible k-points) on 4 vCPUs (AMD EPYC).", "Together these used 15 vCPU-minutes."]}}